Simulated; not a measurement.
{"formula": "TbPdBi", "space_group": "F-43m", "property": "effective masses", "method": {"name": "r²SCAN+rVV10 without spin–orbit coupling or phonons, as the bare bands' conductivity masses, averaged over each edge's carriers at 300 K", "program": "Our DFT code and BoltzTraP2 26.3.1", "known_error": "We have no test with 4f electrons in the core, and in our tests on two lead chalcogenides, of whose gaps spin–orbit coupling takes much, masses without it were about four times the measured ones or more."}, "notes": ["The distance to the next band is the least at one k-point, among the states within 0.1 eV of the edge.", "Spin–orbit coupling on its heavy atoms can change the masses markedly.", "Real 4f levels, which are left out, can lie within the gap, and then take the place of a band edge.", "Spin–orbit coupling splits a degenerate valence top, and in our tests on nine cubic crystals made the holes' density-of-states mass 1.8 times lighter.", "The remaining notes are on the crystal's structure and ground state.", "Tb is calculated as trivalent, with its 4f electrons held in the core, so their moment and levels are left out. Its PAW file is pslibrary's, regenerated with an added f projector that was set by agreement with VASP.", "Without spin–orbit coupling, the gap in r²SCAN+rVV10 of a compound of Pb, Bi or Po can be far wider than the real one, as it is in PbTe and Bi₂Te₃."], "caution": "Some of these results are doubtful; see the notes after them.", "values": {"electron_mass_mₑ": 0.48, "electron_density_of_states_mass_mₑ": 2.3, "effective_density_of_conduction_states_at_300_K_per_cm3": 9e+19, "conduction_bottom_at": "X", "distance_to_the_next_conduction_band_eV": 1.07, "hole_mass_mₑ": 0.2, "hole_density_of_states_mass_mₑ": 0.59, "effective_density_of_valence_states_at_300_K_per_cm3": 1.1e+19, "valence_top_at": "Γ", "distance_to_the_next_valence_band_eV": 0.0}, "structure": {"cell": {"a": 6.655}, "sites": [["Tb", "4a", 0, 0, 0], ["Pd", "4c", 0.25, 0.25, 0.25], ["Bi", "4b", 0.5, 0.5, 0.5]], "relaxed_in": "r²SCAN+rVV10", "starting_structure": "a calculated one from the Materials Project"}, "ground_state": {"method": "r²SCAN+rVV10", "program": "our DFT code", "energy_above_hull_meV_per_atom": 0, "magnetic_order_without_4f_moments": "none"}, "notes_on_the_results": {"notes": ["Three bands meet at the valence top, to within 5 meV.", "Spin–orbit coupling, which is left out, may take much of so narrow a gap or invert it, which would make these masses false.", "The remaining notes are on the crystal's structure and ground state.", "A further run in VASP shows that spin–orbit coupling may open, close or invert a gap in the ground state."]}, "run_times": {"this_property": ["Our DFT code, r²SCAN+rVV10 single point with band energies, 7 runs (3 atoms, 7×7×7 k-mesh): from 7 s (bands at 1 k-point) to 24 s (bands at 320 k-points) on 4 vCPUs (Intel Xeon), summing to 96 s.", "BoltzTraP2, band interpolation and Boltzmann transport (3 atoms, 4 bands, 534 irreducible k-points): 22 s on 4 vCPUs (AMD EPYC).", "Together these used 7.9 vCPU-minutes."]}}